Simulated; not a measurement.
{"formula": "Y2Rh3GaSi4", "space_group": "P-4m2", "property": "relaxed structure and formation energy", "method": {"name": "r²SCAN", "program": "dft", "known_error": "On alloys and other crystals with few anions or none in our tests, it missed measured formation enthalpies by 0.05 eV per atom and volumes by 1.5% on average. Its competing phases and elements may have used any of our builds. Put on one zero, their energies agreed within 0.13 meV per atom in nine of ten, but about one magnetic run in fifty ended in another state."}, "notes": ["A learned potential took the relaxation's first steps, and DFT finished it. No distortion of lower symmetry was looked for, except any that an order of spins or orbitals brings, so the crystal may be unstable against one.", "The hull is built from a list of measured and predicted phases of these elements, in the same method. Most of those were relaxed by a learned potential and then loosely by DFT, which in a few left the potential's cell as it was.", "In our tests the cohesive energies of 22 transition metals missed by 0.4 eV per atom on average, and a compound carries its elements' errors in proportion.", "The states at the Fermi level are averaged over about 0.1 eV.", "A label such as Rh1 counts that element's sites, in the structure's order.", "The formation energy is relative to hcp Y (ferromagnetic in r²SCAN, unlike the real metal; the moments lower that metal by about 40 meV per Y atom), fcc Rh, α-Ga and diamond Si.", "Our list of phases has no other structure of this formula, so none was compared."], "values": {"formation_energy_eV_per_atom": -0.952, "energy_above_hull_meV_per_atom": 73, "cohesive_energy_eV_per_atom": 5.56, "band_gap_eV": 0.0, "states_at_fermi_level_per_eV_per_atom": 0.4, "unenhanced_sommerfeld_coefficient_mJ_per_K2_per_mol_of_atoms": 0.94, "density_g_per_cm3": 6.65, "volume_Å3_per_atom": 16.68, "magnetic_order": "none", "dimensions_of_bonding": 3, "is_polar": false, "nearest_neighbours_Å": {"Rh–Si": 2.34, "Ga–Si": 2.5, "Y–Si": 3.09}, "neighbours": {"Y": "8 Si (4 at 3.09 and 4 at 3.19 Å), 6 Rh (4 at 3.12 and 2 at 3.29 Å) and 2 Ga at 3.29 Å", "Rh1": "4 Si at 2.50 Å, 4 Ga at 2.88 Å and 4 Y at 3.29 Å", "Rh2": "5 Si (1 at 2.34 and 4 at 2.38 Å) and 4 Y at 3.12 Å", "Ga": "4 Si at 2.50 Å, 4 Rh at 2.88 Å and 4 Y at 3.29 Å", "Si1 and Si2": "4 Rh at 2.38 Å, 4 Si at 2.88 Å and 4 Y at 3.19 Å", "Si3": "3 Rh (1 at 2.34 and 2 at 2.50 Å), 2 Ga at 2.50 Å and 4 Y at 3.09 Å"}, "shortest_distances_of_other_pairs_Å": {"Rh–Rh": 3.8}, "lowest_mixture_of_other_formulas": [{"formula": "Y2Rh3Si5", "space_group": "C2/c", "share_of_atoms": 0.579, "formation_energy_eV_per_atom": -1.026, "structure_is_from": "the Materials Project"}, {"formula": "YRh2Si2", "space_group": "I4/mmm", "share_of_atoms": 0.276, "formation_energy_eV_per_atom": -1.194, "structure_is_from": "the Materials Project"}, {"formula": "Y4Rh3Ga16", "space_group": "P4/mmm", "share_of_atoms": 0.121, "formation_energy_eV_per_atom": -0.686, "structure_is_by_analogy": true}, {"formula": "YGa2", "space_group": "P6/mmm", "share_of_atoms": 0.024, "formation_energy_eV_per_atom": -0.773, "structure_is_from": "the Materials Project"}], "energy_above_that_mixture_meV_per_atom": 73}, "structure": {"cell": {"a": 4.068, "c": 10.08}, "sites": [["Y", "2g", 0, 0.5, 0.2564], ["Rh", "1a", 0, 0, 0], ["Rh", "2g", 0, 0.5, 0.6232], ["Ga", "1b", 0.5, 0.5, 0], ["Si", "1c", 0.5, 0.5, 0.5], ["Si", "1d", 0, 0, 0.5], ["Si", "2g", 0, 0.5, 0.8556]], "relaxed_in": "r²SCAN", "before_relaxation": {"source": "a calculated one from the Alexandria database", "space_group": "P-4m2", "cell": {"a": 4.094, "c": 10.129}, "sites": [["Y", "2g", 0, 0.5, 0.2577], ["Rh", "1a", 0, 0, 0], ["Rh", "2g", 0, 0.5, 0.623], ["Ga", "1b", 0.5, 0.5, 0], ["Si", "1c", 0.5, 0.5, 0.5], ["Si", "1d", 0, 0, 0.5], ["Si", "2g", 0, 0.5, 0.8546]]}}, "notes_on_the_results": {"notes": ["No lower state came from starting with parallel or opposed spins."]}, "run_times": {"relaxation_and_ground_state": ["The learned potential PET-MAD, first guess at the structure, which DFT may not use (10 atoms): 14 s on 4 vCPUs (Intel Xeon).", "r²SCAN single point, 10 runs: from 8 s (10 atoms, 200 k-points, light settings) to 35 s (20 atoms, 98 k-points, spin-polarised, light settings) on 4 vCPUs, summing to 2.8 min.", "r²SCAN single point (20 atoms, 128 k-points, spin-polarised, light settings): 19 s on 16 vCPUs (AMD EPYC).", "r²SCAN relaxation (10 atoms, 256 k-points, 6 steps): 11 s on 16 vCPUs (AMD EPYC).", "r²SCAN single point with band energies (10 atoms, 256 k-points, bands at 148 k-points): 11 s on 16 vCPUs (AMD EPYC).", "Together these used 23 vCPU-minutes."]}}